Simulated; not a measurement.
{"formula": "Li2Mg5H12", "space_group": "C2/m", "property": "band gap", "method": {"name": "HSE06, without phonons or spin–orbit coupling, but for the values that name the coupling", "program": "dft", "known_error": "In our tests on 150 semiconductors to which it gave 1 to 4 eV, HSE06 missed the measured gap by 0.3 eV on average, and was up to about 1 eV too narrow in ionic ones."}, "notes": ["HSE06's band edges were sought on its k-mesh, at points where the ground state's bands lie at or near their edges, and where its own levels pointed to a narrower gap. So a place that symmetry doesn't fix is usually taken from those bands, and is only rough.", "Coordinates of k are in the reciprocal axes of the conventional cell."], "structure": {"cell": {"a": 10.748, "b": 5.203, "c": 6.453, "beta": 106.36}, "sites": [["Li", "4g", 0, 0.2305, 0], ["Mg", "2c", 0, 0, 0.5], ["Mg", "4i", 0.3102, 0, 0.154], ["Mg", "4i", 0.3188, 0, 0.6547], ["H", "4i", 0.0272, 0, 0.798], ["H", "4i", 0.4915, 0, 0.1961], ["H", "8j", 0.1491, 0.2537, 0.5545], ["H", "8j", 0.1796, 0.2664, 0.1113]], "relaxed_in": "r²SCAN", "starting_structure": "a calculated one from the Alexandria database"}, "values": {"band_gap_eV": 2.87, "gap_type": "indirect", "valence_top_at": "near k = (0.02, 0.4, −0.2)", "conduction_bottom_at": "Γ", "least_direct_gap_eV": 3.27, "least_direct_gap_at": "Γ", "band_gap_with_spin_orbit_eV": 2.87}, "ground_state": {"method": "r²SCAN", "program": "dft", "energy_above_hull_meV_per_atom": 68, "band_gap_eV": 2.46, "magnetic_order": "none"}, "notes_on_the_results": {"notes": ["Spin–orbit coupling doesn't change the gap in r²SCAN on this structure, and so is taken not to change HSE06's."]}, "run_times": {"this_property": ["HSE06 single point with band energies (19 atoms, 75 k-points, bands at 5 k-points): 18 s on 16 vCPUs (Intel Xeon).", "r²SCAN+SOC single point with band energies (19 atoms, 72 k-points, with a search for the band edges over many further k-points): 7 s on 16 vCPUs (Intel Xeon).", "Together these used 6.7 vCPU-minutes.", "Of these, the runs added for a study of the band edges with spin–orbit coupling (methods run: r²SCAN+SOC) used 1.9 vCPU-minutes.", "A calculation may also rest on runs that weren't added for it."]}}